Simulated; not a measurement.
{"series": "Exchange of hydroxide, oxide or water for C₆H₆O₂, to give As(V) with n × catecholate, at a net charge of −1", "what_changes": "the number of ligands, n", "about": "These values are gathered from the members' own records, and the series may have further members that aren't given here. A pair of members is compared in the methods that have both. The methods disagree on it if two put it in opposite orders, each by more than any stated margin, and it's otherwise too close to tell if one is within that margin. Signs are counted likewise. A percentage is null where the mean size is within the margin. Agreement between methods doesn't show that they're right.", "quantities": [{"quantity": "log₁₀ K of exchange, with 12 outer waters", "methods_and_checks": ["Single points in def2-TZVPD and SMD water, with any CCSD(T) in a local approximation (DLPNO) and near its basis limit, on B3LYP-D4's structures and vibrations of the lowest forms that a learned potential proposed, at 25 °C. Any CCSD(T) has ωB97M-V's outer waters. All methods share their arrangements, which scatter by about 6 kJ/mol a solute, so small differences between members may be chance. We found too few measured constants of this sort to check it. As a rough guide, this is the check of our binding constants. Against 553 binding constants that were measured, or follow from measured constants, ωB97M-V's values with 12 outer waters were 2.5 powers of ten off on average (50% of their mean size), with a mean error of +1.8."], "members": [{"member": "n = 1", "note": "[AsO₂(OH)₂]⁻ + C₆H₆O₂ ⇌ [As(C₆H₄O₂)(OH)₄]⁻.", "ωB97M-V": -3.0, "PBE0-D3(BJ)": -5.3, "r²SCAN-D4": -3.1, "CCSD(T)": -8.2}, {"member": "n = 2", "note": "[As(C₆H₄O₂)(OH)₄]⁻ + C₆H₆O₂ ⇌ [As(C₆H₄O₂)₂(OH)₂]⁻ + 2 H₂O.", "ωB97M-V": 4.9, "PBE0-D3(BJ)": 6.3, "r²SCAN-D4": 5.0}], "agreement": {"margin": 0.5, "all methods": {"on_each_member's_sign": {"agree": 2, "disagree": 0}, "on_each_pair's_order": {"agree": 1, "disagree": 0}}, "PBE0-D3(BJ) against ωB97M-V": {"on_each_member's_sign": {"agree": 2, "disagree": 0}, "on_each_pair's_order": {"agree": 1, "disagree": 0}, "mean_difference": -0.45, "mean_absolute_difference_as_percent_of_the_mean_size": 46.8, "mean_absolute_difference_in_changes_between_members_as_percent_of_their_mean_size": 46.8}, "r²SCAN-D4 against ωB97M-V": {"on_each_member's_sign": {"agree": 2, "disagree": 0}, "on_each_pair's_order": {"agree": 1, "disagree": 0}, "mean_difference": 0.0, "mean_absolute_difference_as_percent_of_the_mean_size": 2.5, "mean_absolute_difference_in_changes_between_members_as_percent_of_their_mean_size": 2.5}}}, {"quantity": "log₁₀ K of exchange, with no outer waters", "methods_and_checks": ["Single points in def2-TZVPD and SMD water, with any CCSD(T) in a local approximation (DLPNO) and near its basis limit, on B3LYP-D4's structures and vibrations of the lowest forms that a learned potential proposed, at 25 °C. Each species' form was chosen by ωB97M-V, allowing for outer waters, and so needn't be its lowest without them, or in another method. We found too few measured constants of this sort to check it. As a rough guide, this is the check of our binding constants. Against 553 binding constants that were measured, or follow from measured constants, ωB97M-V's values with no outer waters were 9.3 powers of ten off on average (185% of their mean size), with a mean error of +9.3."], "members": [{"member": "n = 1", "note": "[AsO₂(OH)₂]⁻ + C₆H₆O₂ ⇌ [As(C₆H₄O₂)(OH)₄]⁻.", "ωB97M-V": -0.1, "PBE0-D3(BJ)": -0.8, "r²SCAN-D4": 1.8, "LC-ωPBE-D3(BJ)": -0.6, "CCSD(T)": -5.3}, {"member": "n = 2", "note": "[As(C₆H₄O₂)(OH)₄]⁻ + C₆H₆O₂ ⇌ [As(C₆H₄O₂)₂(OH)₂]⁻ + 2 H₂O.", "ωB97M-V": 6.2, "PBE0-D3(BJ)": 6.3, "r²SCAN-D4": 6.3, "LC-ωPBE-D3(BJ)": 6.7}], "agreement": {"margin": 0.5, "all methods": {"on_each_member's_sign": {"agree": 1, "disagree": 1}, "on_each_pair's_order": {"agree": 1, "disagree": 0}}, "PBE0-D3(BJ) against ωB97M-V": {"on_each_member's_sign": {"agree": 1, "disagree": 0, "too_close_to_tell": 1}, "on_each_pair's_order": {"agree": 1, "disagree": 0}, "mean_difference": -0.3, "mean_absolute_difference_as_percent_of_the_mean_size": 12.7, "mean_absolute_difference_in_changes_between_members_as_percent_of_their_mean_size": 12.7}, "r²SCAN-D4 against ωB97M-V": {"on_each_member's_sign": {"agree": 1, "disagree": 0, "too_close_to_tell": 1}, "on_each_pair's_order": {"agree": 1, "disagree": 0}, "mean_difference": 1.0, "mean_absolute_difference_as_percent_of_the_mean_size": 31.7, "mean_absolute_difference_in_changes_between_members_as_percent_of_their_mean_size": 28.6}, "LC-ωPBE-D3(BJ) against ωB97M-V": {"on_each_member's_sign": {"agree": 1, "disagree": 0, "too_close_to_tell": 1}, "on_each_pair's_order": {"agree": 1, "disagree": 0}, "mean_difference": 0.0, "mean_absolute_difference_as_percent_of_the_mean_size": 15.9, "mean_absolute_difference_in_changes_between_members_as_percent_of_their_mean_size": 15.9}}}, {"quantity": "the product's shortest bond from the centre to that ligand, in Å", "methods_and_checks": ["B3LYP-D4 in C-PCM water, with no outer waters. Each species' form was chosen by ωB97M-V, allowing for outer waters, and so needn't be its lowest without them, or in another method."], "members": [{"member": "n = 1", "note": "In [As(C₆H₄O₂)(OH)₄]⁻.", "B3LYP-D4": 1.901}, {"member": "n = 2", "note": "In [As(C₆H₄O₂)₂(OH)₂]⁻.", "B3LYP-D4": 1.871}]}]}